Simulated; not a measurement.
{"formula": "ZrWMo", "space_group": "Imma", "property": "electric field gradients and quadrupole couplings", "method": {"name": "r²SCAN", "program": "dft", "known_error": "In our tests on 74 crystals, 83 quadrupole couplings of various elements lay typically 10% from the measured ones, and within 25% four times in five, though small ones can be far off."}, "notes": ["The gradients are for atoms at rest. Vzz is the tensor's principal value of largest size. A coupling is the size of eQVzz/h, for the isotope's tabulated quadrupole moment Q (Stone, IAEA, INDC(NDS)-0833, 2021).", "Spin–orbit coupling is left out, which can move the gradients at and beside W. In our tests it moved some heavy elements' by next to nothing, and Bi's in Bi₂Se₃ by over half.", "We haven't compared a gradient at W with measurement, so the known error doesn't cover it."], "caution": "Some of these results are doubtful; see the notes after them.", "values": {"sites": {"Zr": {"Vzz_1e21_V_per_m2": 0.64, "asymmetry": 0.97, "isotope": "91Zr", "quadrupole_coupling_size_MHz": 2.72, "highest_NQR_line_MHz": 0.723}, "W": {"Vzz_1e21_V_per_m2": -6.79, "asymmetry": 0.2}, "Mo": {"Vzz_1e21_V_per_m2": -2.2, "asymmetry": 0.22, "Vzz_axis": "at 59° to its shortest bond (to Mo)", "isotope": "95Mo", "quadrupole_coupling_size_MHz": 1.17, "highest_NQR_line_MHz": 0.347}}}, "structure": {"cell": {"a": 5.362, "b": 5.405, "c": 7.611}, "sites": [["Zr", "4e", 0, 0.25, 0.625], ["W", "4a", 0, 0, 0], ["Mo", "4c", 0.25, 0.25, 0.25]], "relaxed_in": "r²SCAN", "starting_structure": "a calculated one from the Materials Project"}, "ground_state": {"method": "r²SCAN", "program": "dft", "energy_above_hull_meV_per_atom": 4, "magnetic_order": "none"}, "notes_on_the_results": {"notes": ["At Mo, a coarser mesh of k-points changes the gradient by 15%.", "By Löwdin's projections, Mo's d orbitals hold 5.36 electrons, and dxy + dx²−y² − (dxz + dyz)/2 − dz² is −0.03, with z along the axis of Vzz. These counts move charge from anions to cations, so they compare only between sites with like neighbours, and to about 0.03 electron. A positive imbalance makes Vzz more positive, but uneven p orbitals, which aren't counted, often outweigh it.", "At Zr and W, a coarser mesh of k-points may change the gradient by up to a quarter, or by 0.04 × 10²¹ V/m² where it is small.", "Where the asymmetry is near 1, Vzz's sign and axis say little."]}, "run_times": {"this_property": ["r²SCAN single point with electric field gradients (6 atoms, 15×15×15 k-mesh): 14 s on 16 vCPUs (AMD EPYC).", "r²SCAN single point with electric field gradients (6 atoms, 12×12×12 k-mesh): 25 s on 4 vCPUs (AMD EPYC).", "r²SCAN single point (6 atoms, 9×9×9 k-mesh): 17 s on 4 vCPUs (AMD EPYC).", "Together these used 6.5 vCPU-minutes."]}}